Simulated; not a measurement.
{"formula": "Sc4Zn3In", "space_group": "R-3m", "property": "Bader charges", "method": {"name": "r²SCAN, with Bader's analysis of the density", "program": "our DFT code", "known_error": "In our tests on over 100 crystals, our DFT code's and VASP's mean charges of an element differed by 0.01 e in the median, and by about 0.3 e at most, in perchlorates, where our DFT code's match a calculation with all the electrons."}, "notes": ["Sites are numbered by element in the order of the structure's list, and are given only where an element's atoms differ by 0.05 e or more.", "A Bader charge is not an oxidation state: in a salt it's usually smaller, and in an alloy it also counts how the atoms share the space.", "Our own script averages the atoms' charges, and gives any maximum of the density on a bond between two like atoms of a non-metal or metalloid to those atoms.", "Electrons between the atoms, as in an electride, count as an atom's unless the density has a maximum there."], "structure": {"cell": {"a": 4.791, "c": 23.503}, "sites": [["Sc", "6c", 0, 0, 0.12], ["Sc", "6c", 0, 0, 0.3704], ["Zn", "3a", 0, 0, 0], ["Zn", "6c", 0, 0, 0.2496], ["In", "3b", 0, 0, 0.5]], "relaxed_in": "r²SCAN", "starting_structure": "a calculated one from the Alexandria database"}, "values": {"mean_charges_e": {"Sc": 1.42, "Zn": -1.38, "In": -1.54}, "charges_of_unlike_sites_e": {"Zn1": -1.56, "Zn2": -1.29}, "mean_basin_volumes_Å3": {"Sc": 12.6, "Zn": 24.8, "In": 30.9}}, "ground_state": {"method": "r²SCAN", "program": "our DFT code", "energy_above_hull_meV_per_atom": 9, "magnetic_order": "none"}, "run_times": {"this_property": ["Our DFT code, r²SCAN single point with Bader charges (8 atoms, 784 k-points): 22 s on 4 vCPUs (AMD EPYC)."]}}